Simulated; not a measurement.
{"formula": "Y2CuGa3", "space_group": "Pmm2", "property": "orbital make-up of the electronic states", "method": {"name": "r²SCAN, with Löwdin's projections of the states", "program": "our DFT code", "known_error": "In our tests on 61 crystals, our DFT code and VASP agreed within 0.05 eV on a centre and 1 point on a share nine times in ten, but another choice of orbitals often changes a share by 10 to 60% of itself, and typically moves a centre by 0.1 eV, or by 0.3 for an early metal's d and 0.7 for a metal's p."}, "notes": ["Our DFT code projects the states on free atoms' orbitals, made orthogonal by Löwdin's method, and our own script averages over energy, so counts and shares are approximate.", "A shell's centre is the mean energy of the middle 80% of its filled states, over all its element's atoms, and its marks are the means around their 10% and 90% points. Its count includes its share of the bonds, so a formally empty shell has one too.", "Energies are from the Fermi level, and states are counted down to −12 eV, or −17 for Y 4d, Ga 4s and Ga 4p. A shell may have gaps between its marks, so its centre is a mean and needn't be a level. Weight in a distant band can pull a mark far out, and the centre too.", "Densities of states are of both spins, and are converged to about 5%, except beside narrow peaks and in dips. Those at the Fermi level are averaged over about 0.1 eV, so beside a steep edge they take in its tail.", "The rest of the states lies in shells that aren't named, such as most elements' outer s, or in no orbital, as between the atoms. Most metals' empty p shells aren't projected on, so their neighbours' counts and shares take in part of that weight.", "The d shell of Y is wide enough to take in part of the neighbours' states, so its weight in the filled states and at the Fermi level can be too high."], "caution": "The crystal's structure or ground state is in some doubt; see the notes after the results.", "values": {"filled_shells": {"Y 4d": {"electrons_per_atom": 2.1, "centre_eV": -2.27, "lower_mark_eV": -6.7, "upper_mark_eV": -0.3}, "Cu 3d": {"electrons_per_atom": 9.7, "centre_eV": -3.3, "lower_mark_eV": -3.7, "upper_mark_eV": -2.6}, "Ga 4s": {"electrons_per_atom": 1.1, "centre_eV": -6.85, "lower_mark_eV": -9.0, "upper_mark_eV": -3.0}, "Ga 4p": {"electrons_per_atom": 2.4, "centre_eV": -2.62, "lower_mark_eV": -6.6, "upper_mark_eV": -0.6}}, "states_at_the_fermi_level_per_eV_per_atom": 0.51, "mean_states_per_eV_per_atom_in_ranges_from_the_fermi_level": {"−1.5 to 0 eV": 0.52, "−0.3 to 0 eV": 0.5, "0 to 0.3 eV": 0.51, "0 to 1.5 eV": 0.43}, "shares_at_the_fermi_level_percent": {"Y 4d": 58, "Ga 4p": 30, "Cu 3d": 4, "Ga 4s": 1, "the rest": 7}, "states_at_the_fermi_level_per_eV_per_atom_of_its_element": {"Y 4d": 0.89, "Cu 3d": 0.13, "Ga 4s": 0.015, "Ga 4p": 0.3}}, "structure": {"cell": {"a": 3.708, "b": 4.299, "c": 7.452}, "sites": [["Y", "1a", 0, 0, 0], ["Y", "1b", 0, 0.5, 0.4919], ["Cu", "1c", 0.5, 0, 0.3254], ["Ga", "1c", 0.5, 0, 0.6518], ["Ga", "1d", 0.5, 0.5, 0.1707], ["Ga", "1d", 0.5, 0.5, 0.8317]], "relaxed_in": "r²SCAN", "starting_structure": "a calculated one from the Alexandria database"}, "ground_state": {"method": "r²SCAN", "program": "our DFT code", "energy_above_hull_meV_per_atom": 10, "magnetic_order": "none"}, "notes_on_the_results": {"notes": ["Within 1.5 eV of the Fermi level the density of states, per eV and atom and averaged over about 0.1 eV, is highest (0.60) at the lower end of that range. Within 1.5 eV of the Fermi level it is lowest (0.21) at the upper end of that range.", "The remaining notes are on the crystal's structure and ground state.", "The crystal lies 10 meV per atom above another structure of this formula, one built by analogy with a form of Y₂CuSi₃, in space group Fmmm."]}, "run_times": {"this_property": ["Our DFT code, r²SCAN single point with density of states (6 atoms, 400 k-points, 2,430-point k-mesh for the density of states): 23 s on 16 vCPUs (AMD EPYC)."]}}